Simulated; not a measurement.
{"formula": "SrCo2Ga", "space_group": "R-3m", "property": "Bader charges", "method": {"name": "r²SCAN, with Bader's analysis of the density", "program": "our DFT code", "known_error": "In our tests on over 100 crystals, our DFT code's and VASP's mean charges of an element differed by 0.01 e in the median, and by about 0.3 e at most, in perchlorates, where our DFT code's match a calculation with all the electrons."}, "notes": ["A Bader charge is not an oxidation state: in a salt it's usually smaller, and in an alloy it also counts how the atoms share the space.", "Our own script averages the atoms' charges, and gives any maximum of the density on a bond between two like atoms of a non-metal or metalloid to those atoms.", "Electrons between the atoms, as in an electride, count as an atom's unless the density has a maximum there.", "The remaining notes are on the crystal's structure and ground state.", "r²SCAN puts the magnetic metals Cr, Fe and Co too low in energy beside many of their compounds, so one that has been made can seem unstable, most of all where that element is among its competing phases.", "r²SCAN can give a metal moments that are too large, or that the real one lacks, and can choose the wrong order."], "structure": {"cell": {"a": 4.164, "c": 16.25}, "sites": [["Sr", "3a", 0, 0, 0], ["Co", "6c", 0, 0, 0.1785], ["Ga", "3b", 0, 0, 0.5]], "relaxed_in": "r²SCAN", "starting_structure": "a calculated one from the Alexandria database"}, "values": {"mean_charges_e": {"Sr": 1.33, "Co": -0.5, "Ga": -0.32}, "mean_basin_volumes_Å3": {"Sr": 21.9, "Co": 19.1, "Ga": 21.2}}, "ground_state": {"method": "r²SCAN", "program": "our DFT code", "energy_above_hull_meV_per_atom": 112, "magnetic_order": "antiferromagnetic"}, "run_times": {"this_property": ["Our DFT code, r²SCAN single point with Bader charges (8 atoms, 1,352 k-points, spin-polarised): 51 s on 16 vCPUs (Intel Xeon)."]}}